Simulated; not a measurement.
{"formula": "Na2CeVO4", "space_group": "P2/m", "property": "altermagnetism and spin splitting", "method": {"name": "r²SCAN+U (U = 1 eV on Ce and 1 eV on V)", "program": "dft", "known_error": "Its classing of a given order agreed with a second analysis for all 137 antiferromagnets in our tests, so it is as sure as the calculated order and structure."}, "notes": ["These values belong to the calculated collinear order, which may well not be the real one, and another order would have others.", "The remaining notes are on the crystal's structure and ground state.", "In our tests on oxides, the gap in r²SCAN with a U missed measured ones by 0.5 eV on average, and was about as often too wide as too narrow.", "r²SCAN+U can choose the wrong magnetic order, or give one to a crystal that really has none."], "caution": "The crystal's structure or ground state is in some doubt; see the notes after the results.", "values": {"is_altermagnet": false, "largest_spin_moment_within_a_sphere_μB": 2.11}, "structure": {"cell": {"a": 5.5, "b": 3.387, "c": 5.792, "beta": 108.42}, "sites": [["Na", "1a", 0, 0, 0], ["Na", "1e", 0.5, 0.5, 0], ["Ce", "1f", 0, 0.5, 0.5], ["V", "1g", 0.5, 0, 0.5], ["O", "2m", 0.2474, 0, 0.7196], ["O", "2n", 0.2746, 0.5, 0.2898]], "relaxed_in": "r²SCAN+U (U = 1 eV on Ce and 1 eV on V)", "starting_structure": "a calculated one from the Alexandria database"}, "ground_state": {"method": "r²SCAN+U", "program": "dft", "energy_above_hull_meV_per_atom": 108, "magnetic_order": "antiferromagnetic", "kind_of_order_is_decided_in_this_method": false}, "notes_on_the_results": {"notes": ["In the calculated order, spins are opposed in all of the V–V pairs at 3.39 Å. The real crystal's pattern can be another.", "It isn't an altermagnet, since a translation takes one spin's atoms to the other's, which makes the two spins' bands the same at every k-point. None of the orders that were searched is one.", "The remaining notes are on the crystal's structure and ground state.", "The magnetic order is undecided, since the lowest states are too close to rank with confidence.", "The gap depends on the order: in r²SCAN+U and on the same k-points, another state, with a net moment of 3.0 μB per formula unit, has a gap that is 0.40 eV narrower."]}}